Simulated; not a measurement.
{"formula": "Mg3PN", "space_group": "Pm-3m", "property": "band gap under pressure", "method": {"name": "r²SCAN, from cells of slightly less and more volume with the shape and atoms relaxed, at 0 K", "program": "dft", "known_error": "In our tests of r²SCAN on nine mostly stiff crystals without moments, the gap's dE/d ln V was on average 1.0 eV from the measured one and its dE/dP 7 meV per GPa, though a soft crystal's error per GPa can be many times that."}, "notes": ["The remaining notes are on the crystal's structure and ground state.", "The gap in r²SCAN is typically 20 to 30% too narrow, by our tests."], "caution": "Some of these results are doubtful; see the notes after them.", "values": {"gap_slope_with_pressure_meV_per_GPa": -5.8, "gap_slope_with_log_volume_eV": 0.58, "least_direct_gap_slope_with_log_volume_eV": 0.58, "hydrostatic_bulk_modulus_GPa": 100}, "structure": {"cell": {"a": 4.152}, "sites": [["Mg", "3c", 0, 0.5, 0.5], ["P", "1a", 0, 0, 0], ["N", "1b", 0.5, 0.5, 0.5]], "relaxed_in": "r²SCAN", "starting_structure": "a calculated one from the Open Quantum Materials Database"}, "ground_state": {"method": "r²SCAN", "program": "dft", "energy_above_hull_meV_per_atom": 14, "band_gap_eV": 2.2, "magnetic_order": "none"}, "notes_on_the_results": {"notes": ["With 2% less and more volume (steps of 0.02 in ln V), and the shape and atoms relaxed, the pressure changes by +2.08 and −1.92 GPa, which is a bulk modulus of 100 GPa.", "The r²SCAN gap changes by −13 meV when squeezed and by +11 meV when stretched, so dE/d ln V is 0.58 eV and dE/dP is −5.8 meV per GPa.", "The gap stays direct, so the least direct gap has nearly the same slope.", "A slope of under 1 eV in the volume is within the method's error, so even its sign is unsure.", "The remaining notes are on the crystal's structure and ground state.", "The crystal lies 14 meV per atom above another structure of this formula, one built by analogy with a form of Ca₃AsN, in space group Pnma."]}, "run_times": {"this_property": ["r²SCAN relaxation in a fixed cell, 3 runs (5 atoms, 9×9×9 k-mesh, 1 step): 3 to 7 s each on 4 vCPUs, summing to 17 s.", "r²SCAN single point with band energies, 3 runs (5 atoms, 128 k-points, bands at 19 k-points): 2 to 3 s each on 4 vCPUs (AMD EPYC), summing to 7 s.", "Together these used 96 vCPU-seconds."]}}